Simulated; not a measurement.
{"molecule": "PbMe4", "what": "The cross section and rate for the ionisation of tetramethyllead by electrons, with its polarisability, in the gas", "formula": "C4H12Pb", "ligands": {"Me": "methyl"}, "about": "Each species is calculated as one molecule in vacuum, in its lowest form found. Molecules are chosen to fill series, and some have never been made.", "series": ["The ions of MMe4, in the gas", "The ions of PbX4, in the gas", "The ions of PbMeₙ, in the gas"], "method": {"structure": "The lowest form found of the neutral, a singlet, from starts that the learned potential OrbMol-v2 proposed. It was relaxed in ωB97X-D3(BJ), in PySCF.", "cross_section": "The binary-encounter-Bethe (BEB) model of Kim and Rudd (Phys. Rev. A 50, 3954), a formula with no fitted constant, on the binding and kinetic energies of Hartree–Fock orbitals from PySCF 2.15.1. Those are in def2-TZVP. The level with the largest share (94%) of the orbital that ωB97X-D3(BJ)'s ion lacks is moved to ωB97M-V's vertical ionisation energy, as is any that lies above that, and the others keep Hartree–Fock's energies, which are often too deep. The rates depend strongly on those levels, so they're rougher than the peak. It's the total over all the ions that a collision gives, but leaves out excitation followed by autoionisation. Orbitals of like energies are listed together. Atoms beyond Ne have that basis uncontracted, and SBKJC core potentials, after Huo and Kim (Chem. Phys. Lett. 319, 576). Ionisation from those cores is left out. Pb's 5d shell would add 13% to PbF2's peak.", "on_G₀W₀'s_levels": "The same sum, on ωB97X-D3(BJ)'s orbitals in that basis, with their binding energies from PySCF's G₀W₀ (density-fitted, by analytic continuation), and with no level moved. Each estimates a band of the photoelectron spectrum, without spin–orbit coupling, though beyond about 20 eV a real band often breaks up into satellites. Levels that DFT puts deeper than 40 eV only keep DFT's energies, and are marked so. A level's make-up is Löwdin's, in the free atoms' orbitals.", "dipole_and_polarisability": "ωB97M-V without its VV10 term, in PySCF, with all electrons in x2c-TZVPPall and diffuse functions. The polarisability is the electronic part alone, from the dipole in small static fields."}, "checks_against_measurements": ["On 13 measured peak cross sections of main-group molecules (etchants, CO2 and halides of Si, Ga, Ge and Sn), BEB on Hartree–Fock's levels is off by a mean of 1.54 Å² (20.6%), and it misses the limits that were set beforehand (20% in values, 50% in their differences, and 85% of those with the right sign). Its mean signed error is -9.8%, and its largest is 3.71 Å². Its differences between related molecules are 38% off, and 10 of the 11 that are clearly not zero have the right sign. On those 13, BEB on G₀W₀'s levels is off by 22.7%, and misses the limits too. On 7 more (alcohols, oxides of nitrogen and C2H2), which are too few to judge, the two are off by 12.5% and 20.6%, or 16.1% and 19.5% with a rough value for SiMe4.", "The rates, and the cross sections away from the peak, aren't checked.", "On 240 measured photoelectron bands up to 20 eV, of 50 small closed-shell molecules with no metal (matched in order), G₀W₀ is off by a mean of 0.24 eV (1.6%) and at most 1.0 eV, which passes the limit of 3% that was set beforehand. On 58 measured first bands of closed shells, many with heavy atoms, G₀W₀ is off by a mean of 0.15 eV (1.3%) and at most 0.5 eV, which passes the limit of 3% that was set beforehand. Radicals' aren't checked.", "On 16 measured polarisabilities (of hydrides, halides, three metallocenes and OsO4), ωB97M-V is off by a mean of 0.31 Å³ (3.6%), which passes the limit of 6% that was set beforehand, as do its trends. It had no case like this one, so this counts as unchecked."], "vertical_ionisation_energy_eV": {"ωB97M-V": 9.08, "PBE0-D3(BJ)": 8.86, "r²SCAN-D4": 8.67, "B2GP-PLYP-D3(BJ)": 8.97, "CCSD(T)": 9.1}, "Hartree–Fock_orbitals_[binding_eV,kinetic_eV,electrons]": [[10.0, 24.9, 6, "moved to the ionisation energy"], [14.8, 25.2, 16], [16.9, 16.8, 2], [24.7, 32.7, 6], [25.7, 28.8, 2], [305.1, 435.9, 8]], "BEB_cross_section_Å²": {"10 eV": 0.536, "12 eV": 1.71, "15 eV": 3.27, "20 eV": 7.35, "30 eV": 12.7, "50 eV": 16.6, "70 eV": 17.0, "100 eV": 16.1, "200 eV": 12.3, "500 eV": 7.0, "1000 eV": 4.19}, "its_peak": {"eV": 66, "Å²": 17.1}, "BEB_rate_coefficient_for_Maxwellian_electrons_m³_per_s": {"kT = 2 eV": {"value": 7.8e-16, "with_the_methods'_highest_and_lowest_ionisation_energies": [7.7e-16, 1e-15]}, "kT = 3 eV": {"value": 5.1e-15, "with_the_methods'_highest_and_lowest_ionisation_energies": [5.1e-15, 6.1e-15]}, "kT = 5 eV": {"value": 2.8e-14, "with_the_methods'_highest_and_lowest_ionisation_energies": [2.8e-14, 3.2e-14]}, "kT = 10 eV": {"value": 1.3e-13, "with_the_methods'_highest_and_lowest_ionisation_energies": [1.3e-13, 1.4e-13]}}, "on_G₀W₀'s_levels": {"G₀W₀_levels_[binding_eV,kinetic_eV,electrons,make-up]": [[9.6, 26.0, 6, "72% C 2p"], [13.9, 25.5, 16, "59% C 2p, 38% H 1s"], [15.7, 17.9, 2, "49% C 2p, 37% Pb 6s"], [21.7, 33.7, 6, "52% C 2s, 40% H 1s"], [22.5, 28.2, 2, "49% C 2s, 35% H 1s"], [279.2, 435.5, 8, "99% C 1s", "DFT's"]], "BEB_cross_section_Å²": {"10 eV": 0.168, "12 eV": 1.17, "15 eV": 3.07, "20 eV": 7.45, "30 eV": 13.3, "50 eV": 17.3, "70 eV": 17.8, "100 eV": 16.9, "200 eV": 12.9, "500 eV": 7.31, "1000 eV": 4.37}, "its_peak": {"eV": 66, "Å²": 17.9}, "BEB_rate_coefficient_for_Maxwellian_electrons_m³_per_s": {"kT = 2 eV": 5.7e-16, "kT = 3 eV": 4.4e-15, "kT = 5 eV": 2.7e-14, "kT = 10 eV": 1.3e-13}, "agreement": "Its first level, at 9.64 eV, is 4% above ωB97M-V's vertical ionisation energy without its spin–orbit shift. Its peak is 5% above that on Hartree–Fock's levels, and its rate at kT = 3 eV is 15% below theirs."}, "in_ωB97M-V": {"dipole_moment_D": 0.0, "mean_polarisability_Å³": 15.2}, "atoms_in_ωB97X-D3(BJ)_Å": "Pb 0.000 0.000 0.000; C 1.374 -1.717 -0.194; H 0.799 -2.647 -0.315; H 2.001 -1.799 0.705; H 2.022 -1.582 -1.071; C -1.297 -0.291 1.762; H -0.685 -0.355 2.673; H -1.875 -1.220 1.654; H -1.994 0.554 1.859; C -1.248 0.151 -1.815; H -1.819 -0.778 -1.955; H -0.612 0.317 -2.696; H -1.950 0.992 -1.718; C 1.170 1.856 0.246; H 1.783 1.794 1.157; H 1.831 2.001 -0.620; H 0.493 2.719 0.328", "run_times": ["ωB97X-D3(BJ) relaxations of a neutral species, with its vibrations, and its single points in four functionals and with spin–orbit coupling, and its ions at that structure, its Hartree–Fock orbitals and its dipole in small fields, in PySCF (17 atoms): 825 s on 8 vCPUs (AMD EPYC).", "ωB97X-D3(BJ) single points of a neutral and its cation, with the neutral's Hartree–Fock orbitals and G0W0 levels, in PySCF (17 atoms): 73 s on 8 vCPUs (Intel Xeon)."]}